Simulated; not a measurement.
{"formula": "Ti4CuAu", "space_group": "P4/mmm", "property": "electric field gradients and quadrupole couplings", "method": {"name": "r²SCAN", "program": "dft", "known_error": "These runs use's own PAW data, which differ from the ground state's."}, "notes": ["The gradients are for atoms at rest. Vzz is the tensor's principal value of largest size. A coupling is the size of eQVzz/h, for the isotope's tabulated quadrupole moment Q (Stone, IAEA, INDC(NDS)-0833, 2021). A site's number counts its element's sites in the structure's order.", "Spin–orbit coupling is left out, which can move the gradients at and beside Au. In our tests it moved some heavy elements' by next to nothing, and Bi's in Bi₂Se₃ by over half."], "caution": "Some of these results are doubtful; see the notes after them.", "values": {"sites": {"Ti1": {"Vzz_1e21_V_per_m2": 0.52, "asymmetry": 0.0, "isotope": "49Ti", "quadrupole_coupling_size_MHz": 3.08, "highest_NQR_line_MHz": 0.66}, "Ti2": {"Vzz_1e21_V_per_m2": -0.05, "asymmetry": 0.0, "isotope": "49Ti", "quadrupole_coupling_size_MHz": 0.305, "highest_NQR_line_MHz": 0.065}, "Cu": {"Vzz_1e21_V_per_m2": -4.79, "asymmetry": 0.0, "isotope": "63Cu", "quadrupole_coupling_size_MHz": 25.5, "highest_NQR_line_MHz": 12.7}, "Au": {"Vzz_1e21_V_per_m2": -17.2, "asymmetry": 0.0, "Vzz_axis": "along c", "isotope": "197Au", "quadrupole_coupling_size_MHz": 227, "highest_NQR_line_MHz": 114}}}, "structure": {"cell": {"a": 2.967, "c": 10.966}, "sites": [["Ti", "2g", 0, 0, 0.3235], ["Ti", "2h", 0.5, 0.5, 0.1534], ["Cu", "1a", 0, 0, 0], ["Au", "1d", 0.5, 0.5, 0.5]], "relaxed_in": "r²SCAN", "starting_structure": "a calculated one from the Open Quantum Materials Database"}, "ground_state": {"method": "r²SCAN", "program": "dft", "energy_above_hull_meV_per_atom": 64, "magnetic_order": "none"}, "notes_on_the_results": {"notes": ["By Löwdin's projections in the DFT code, Au's d orbitals hold 9.60 electrons, and dxy + dx²−y² − (dxz + dyz)/2 − dz² is 0.00, with z along the axis of Vzz. These counts move charge from anions to cations, so they compare only between sites with like neighbours, and to about 0.03 electron. A positive imbalance makes Vzz more positive, but uneven p orbitals, which aren't counted, often outweigh it.", "The gradient at Au is less sure than the known error says. Those of linear gold(I) were 11 to 38% too small, and those of square-planar gold(III) up to 1.9 mm/s off, most of all where the measured one is near zero.", "At Ti1, Ti2 and Cu, a coarser mesh of k-points may change the gradient by up to a quarter, or by 0.04 × 10²¹ V/m² where it is small."]}, "run_times": {"this_property": ["r²SCAN single point with electric field gradients (6 atoms, 3,920 k-points): 47 s on 4 vCPUs (Intel Xeon).", "r²SCAN single point with electric field gradients on a coarser k-mesh as a check (6 atoms, 1,800 k-points): 20 s on 4 vCPUs (Intel Xeon).", "r²SCAN single point (6 atoms, 864 k-points): 14 s on 4 vCPUs (AMD EPYC).", "Together these used 5.4 vCPU-minutes."]}}